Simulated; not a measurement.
{"formula": "GeSe", "space_group": "Pnma", "property": "spin–orbit splittings at the band edges", "method": {"name": "r²SCAN with spin–orbit coupling", "program": "dft", "known_error": "In our tests on 11 semiconductors with no atom heavier than tellurium, r²SCAN's split-off energies were typically 5% under the measured ones (in Carrier and Wei, arXiv:cond-mat/0403409), while its gaps are usually too narrow, and its spin splittings have had only one test against measurement (Sakano et al., arXiv:1205.3005)."}, "notes": ["The bands, and so the gap, were made self-consistent with spin–orbit coupling, with no atom moved.", "The crystal has an inversion, which with time reversal keeps every level twofold, so no band's spins are split.", "The remaining notes are on the crystal's structure and ground state.", "A real form can lie above another if it is made at high pressure or temperature. DFT can also misrank two forms, as r²SCAN puts rutile above anatase, and hcp Co above bcc."], "caution": "The crystal's structure or ground state is in some doubt; see the notes after the results.", "values": {"r²SCAN_gap_without_the_coupling_eV": 1.05, "r²SCAN_gap_with_the_coupling_eV": 1.03, "valence_top_at": "Γ", "conduction_bottom_at": "Γ", "valence_spin_splitting_meV": 0, "valence_spin_splitting_coefficient_α_eV_Å": 0, "conduction_spin_splitting_meV": 0, "conduction_spin_splitting_coefficient_α_eV_Å": 0}, "measured": ["The measured band gap is about 1.13 eV, an indirect gap, at room temperature, from a Tauc plot of absorption, on a single crystal, taken here to be of the form with space group Pnma (Lin et al., 2026).", "A measured gap includes the effects of vibrations and of spin–orbit coupling, which usually narrow it, and an optical one is lower again by the exciton's binding. Where the gap is indirect, a value that isn't said to be direct or indirect may be the lowest direct gap.", "Measured: band gap 1.1 eV (orthorhombic, indirect).", "Measured: band gap 1.16 eV (orthorhombic).", "Measured: band gap 1.08 eV (powder, optical reflectance)."], "structure": {"cell": {"a": 10.957, "b": 3.798, "c": 4.547}, "sites": [["Ge", "4c", 0.1242, 0.25, 0.1164], ["Se", "4c", 0.3518, 0.25, 0.9896]], "relaxed_in": "r²SCAN+rVV10", "starting_structure": "a measured one from the Crystallography Open Database"}, "ground_state": {"method": "r²SCAN+rVV10", "program": "dft", "energy_above_hull_meV_per_atom": 29, "magnetic_order": "none"}, "notes_on_the_results": {"notes": ["Without the coupling, neither edge is a threefold level that lies clear of the other bands, so no split-off energy is given.", "The remaining notes are on the crystal's structure and ground state.", "The crystal lies 29 meV per atom above another structure of this formula, one from Alexandria in space group R-3m.", "At its size, the gap in r²SCAN+rVV10 is typically 20 to 40% too narrow, by our tests, and can be under half the real one."]}, "run_times": {"this_property": ["r²SCAN single point, 2 runs (8 atoms): 7 s (60 k-points) and 16 s (210 k-points) on 4 vCPUs (Intel Xeon).", "r²SCAN single point with band energies, 2 runs (8 atoms, 60 k-points): 18 s (bands at 11 k-points) and 35 s (bands at 84 k-points) on 4 vCPUs (Intel Xeon).", "r²SCAN+SOC single point with band energies (8 atoms, 60 k-points, with a search for the band edges): 5.0 min on 16 vCPUs (AMD EPYC).", "Together these used 85 vCPU-minutes."]}}